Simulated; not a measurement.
{"formula": "CsTmZnTe3", "space_group": "Cmcm", "property": "the gap in a hybrid made for molecules, with unscreened exchange at long range", "method": {"name": "a long-range corrected hybrid, starting from the crystal as relaxed in r²SCAN+rVV10", "program": "dft", "settings": {"hybrid": "LC-wPBE"}, "run_in": "LC-ωPBE", "as_run": ["The DFT code calculated the crystal as relaxed in r²SCAN+rVV10, with no atom moved, in LC-ωPBE, which has no exact exchange at short range and 100% at long range, on PBE."], "in_general": "CAM-B3LYP (Yanai et al., 2004) and LC-ωPBE (Vydrov and Scuseria, 2006) lack a crystal's screening. Spin–orbit coupling and zero-point motion are left out. Allowing for those, in our tests CAM-B3LYP's gaps were 1 to 3 eV too wide in semiconductors and main-group oxides, and LC-ωPBE's 4 to 5, reaching 5 and 7 with partly filled d shells. CAM-B3LYP was within about 1 eV in alkali halides and alkaline-earth fluorides. The DFT code gives the levels and the moments. Our own scripts find the band edges, taking levels between the k-mesh's points from a like hybrid of shorter range.", "caveats": ["The 4f electrons of Tm are held in the core, so these bands lack their levels, some of which may really lie inside a gap.", "Spin–orbit coupling, which is left out, may narrow this gap. In our tests on 257 tellurides, pooled over methods from PBE and r²SCAN to hybrids and G₀W₀, it took 0.2 eV off the gap in the median, and up to 0.6.", "Our PAW files hold the 4f electrons of Tm in the core, as those of a trivalent ion, so its 4f moments and levels are left out unless a method treats that shell by name."]}, "notes": ["The DFT code calculated the crystal as relaxed in r²SCAN+rVV10, with no atom moved, in LC-ωPBE, which has no exact exchange at short range and 100% at long range, on PBE.", "The 4f electrons of Tm are held in the core, so these bands lack their levels, some of which may really lie inside a gap."], "values": {"band_gap_by_LC-ωPBE_in_eV": 6.35}, "structure": {"cell": {"a": 4.346, "b": 16.742, "c": 11.509}, "sites": [["Cs", "4c", 0, 0.2549, 0.25], ["Tm", "4a", 0, 0, 0], ["Zn", "4c", 0, 0.5401, 0.25], ["Te", "4c", 0, 0.9419, 0.25], ["Te", "8f", 0, 0.3784, 0.5547]], "relaxed_in": "r²SCAN+rVV10", "starting_structure": "a measured one from the Crystallography Open Database"}, "notes_on_the_results": {"notes": ["Band gap (LC-ωPBE): 6.35 eV, indirect, from Γ to the zone-boundary point k = (0, 1, 0). The least direct gap is 6.41 eV, at Γ. Spin–orbit coupling, which is left out, may narrow this gap. In our tests on 257 tellurides, pooled over methods from PBE and r²SCAN to hybrids and G₀W₀, it took 0.2 eV off the gap in the median, and up to 0.6. r²SCAN+rVV10's own gap is 1.72 eV, and direct. Here k is in the reciprocal axes of the conventional cell."]}, "run_times": {"this_calculation": ["LC-ωPBE single point (12 atoms, 24 k-points): 81 s on 16 vCPUs (AMD EPYC).", "The DFT code, double-range-separated hybrid single point with band energies (12 atoms, 24 k-points, bands at 3 k-points): 2.8 min on 16 vCPUs (Intel Xeon).", "Together these used 66 vCPU-minutes."]}}